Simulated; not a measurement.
{"formula": "C14H11FN2O3", "space_group": "Cc", "property": "relaxed structure and formation energy", "method": {"name": "r²SCAN+rVV10", "program": "dft", "known_error": "On molecular and organic crystals with hydrogen in our tests, none with a Hubbard U, it put 14 formation energies 0.1 eV per atom below their measured enthalpies, and made volumes 5% too small, on average. Its competing phases and elements may have used any of our builds. Put on one zero, their energies agreed within 0.13 meV per atom in nine of ten, but about one magnetic run in fifty ended in another state."}, "notes": ["The hull is built from a list of measured and predicted phases of these elements, in the same method. Most of those were relaxed by a learned potential and then loosely by DFT, which in a few left the potential's cell as it was.", "The formation energy leaves out zero-point energy, which matters with so much hydrogen.", "The cohesive energy is relative to free atoms, and not to free molecules.", "An organic compound can lie far above the hull and still keep, since its bonds change only over high barriers.", "The groups are judged by their atoms' distances, and leave out bonds to metals.", "A label such as C1 counts that element's sites, in the structure's order.", "The formation energy is relative to graphite, H₂ molecules, O₂ molecules, N₂ molecules and F₂ molecules.", "Our list of phases has no other structure of this formula, so none was compared."], "caution": "Some of these results are doubtful; see the notes after them.", "structure": {"cell": {"a": 10.335, "b": 13.464, "c": 8.184, "beta": 90.11}, "sites": [["C", "4a", 0, 0.0002, 0], ["C", "4a", 0.015, 0.1955, 0.888], ["C", "4a", 0.0187, 0.2963, 0.8396], ["C", "4a", 0.0648, 0.1664, 0.0369], ["C", "4a", 0.0694, 0.3674, 0.9438], ["C", "4a", 0.1185, 0.2389, 0.1433], ["C", "4a", 0.1194, 0.3396, 0.0959], ["C", "4a", 0.1706, 0.4134, 0.2056], ["C", "4a", 0.2736, 0.1268, 0.6505], ["C", "4a", 0.291, 0.2277, 0.6766], ["C", "4a", 0.3109, 0.0587, 0.7707], ["C", "4a", 0.3452, 0.2592, 0.8221], ["C", "4a", 0.3663, 0.0916, 0.9147], ["C", "4a", 0.3844, 0.1933, 0.9447], ["H", "4a", 0.0035, 0.0685, 0.5697], ["H", "4a", 0.0475, -0.0114, 0.8823], ["H", "4a", 0.0718, 0.4447, 0.9068], ["H", "4a", 0.1692, 0.4909, 0.1615], ["H", "4a", 0.1955, 0.2718, 0.341], ["H", "4a", 0.2309, 0.1016, 0.537], ["H", "4a", 0.2626, 0.2834, 0.5881], ["H", "4a", 0.2959, 0.0201, 0.2514], ["H", "4a", 0.3953, 0.0399, 1.009], ["H", "4a", 0.3996, 0.4773, 0.4804], ["H", "4a", 0.4724, 0.3579, 0.3055], ["O", "4a", 0.067, 0.0731, 0.095], ["O", "4a", 0.1652, 0.2097, 0.2865], ["O", "4a", 0.2137, 0.3941, 0.3433], ["N", "4a", 0.4333, 0.2333, 0.0907], ["N", "4a", 0.4749, 0.1683, 0.1891], ["F", "4a", 0.3598, 0.3573, 0.8447]], "relaxed_in": "r²SCAN+rVV10", "before_relaxation": {"source": "a measured one from the Crystallography Open Database", "space_group": "Cc", "cell": {"a": 10.796, "b": 13.752, "c": 8.308, "beta": 92.27}, "sites": [["C", "4a", 0, 0.006, 0], ["C", "4a", 0.01, 0.1981, 0.8886], ["C", "4a", 0.0122, 0.2966, 0.8421], ["C", "4a", 0.0592, 0.1703, 0.0369], ["C", "4a", 0.0614, 0.366, 0.945], ["C", "4a", 0.111, 0.2413, 0.1429], ["C", "4a", 0.1117, 0.339, 0.0962], ["C", "4a", 0.1628, 0.4122, 0.2052], ["C", "4a", 0.2714, 0.1329, 0.6531], ["C", "4a", 0.2871, 0.2307, 0.6824], ["C", "4a", 0.3064, 0.0655, 0.7699], ["C", "4a", 0.3388, 0.26, 0.8293], ["C", "4a", 0.3593, 0.0954, 0.9156], ["C", "4a", 0.3762, 0.1943, 0.9483], ["H", "4a", 0.0088, 0.0559, 0.5525], ["H", "4a", 0.0351, 0.0027, 0.8957], ["H", "4a", 0.0612, 0.431, 0.914], ["H", "4a", 0.1631, 0.4762, 0.1693], ["H", "4a", 0.1851, 0.2579, 0.3372], ["H", "4a", 0.237, 0.1121, 0.5546], ["H", "4a", 0.2634, 0.2763, 0.6045], ["H", "4a", 0.2943, 0.0005, 0.25], ["H", "4a", 0.3838, 0.0494, 0.9926], ["H", "4a", 0.4137, 0.4776, 0.488], ["H", "4a", 0.4753, 0.3483, 0.3189], ["O", "4a", 0.063, 0.0785, 0.0944], ["O", "4a", 0.1577, 0.2111, 0.286], ["O", "4a", 0.2055, 0.3959, 0.3405], ["N", "4a", 0.4252, 0.2327, 0.0964], ["N", "4a", 0.4661, 0.1687, 0.1908], ["F", "4a", 0.3514, 0.3557, 0.8566]]}}, "values": {"formation_energy_eV_per_atom": -0.189, "energy_above_hull_meV_per_atom": 335, "cohesive_energy_eV_per_atom": 5.11, "band_gap_eV": 1.9, "gap_is_direct": true, "least_direct_gap_eV": 1.9, "density_g_per_cm3": 1.6, "volume_Å3_per_atom": 9.18, "magnetic_order": "none", "covalent_groups_of_non_metals_per_formula_unit": {"C14H11FN2O3": 1}, "dimensions_of_bonding": 0, "is_polar": true, "nearest_neighbours_Å": {"H–O": 1.0, "C–H": 1.08, "C–O": 1.24, "N–N": 1.26, "C–F": 1.34, "C–C": 1.38}, "neighbours": {"C1": "3 H at 1.09 Å and 1 O at 1.43 Å", "C2, C5, C9, C10, C11 and C13": "1 H at 1.08 Å and 2 C at 1.38 to 1.41 Å (C–C–C 119 to 121°)", "C3 and C14": "2 C at 1.38 to 1.41 Å and 1 N at 1.39 to 1.40 Å", "C4 and C6": "1 O at 1.33 to 1.34 Å and 2 C at 1.38 to 1.42 Å", "C7": "3 C (1 at 1.40, 1 at 1.41 and 1 at 1.44 Å)", "C8": "1 H at 1.10 Å, 1 O at 1.24 Å and 1 C at 1.44 Å (O–C–C 124°)", "C12": "1 F at 1.34 Å and 2 C at 1.38 and 1.40 Å", "H1, H2, H3, H4, H6, H7, H8, H9, H10 and H11": "1 C at 1.08 to 1.10 Å", "H5": "1 O at 1.00 Å, facing 1 O at 1.66 Å (O–H···O 151°)", "O1": "2 C at 1.34 and 1.43 Å (116° apart)", "O2": "1 H at 1.00 Å and 1 C at 1.33 Å", "O3": "1 C at 1.24 Å", "N1 and N2": "1 N at 1.26 Å and 1 C at 1.39 to 1.40 Å (N–N–C 113 to 116°)", "F": "1 C at 1.34 Å"}, "lowest_mixture_of_other_formulas": [{"formula": "C", "share_of_atoms": 0.435}, {"formula": "(NH4)2CO3·H2O", "space_group": "Pnma", "share_of_atoms": 0.274, "formation_energy_eV_per_atom": -0.855, "structure_is_from": "OQMD"}, {"formula": "NH4F", "space_group": "P-43m", "share_of_atoms": 0.194, "formation_energy_eV_per_atom": -0.962, "structure_is_from": "our own calculations"}, {"formula": "H2O", "space_group": "R-3", "share_of_atoms": 0.097, "formation_energy_eV_per_atom": -1.067, "structure_is_from": "the Materials Project"}], "energy_above_that_mixture_meV_per_atom": 335}, "measured": ["Measured at 296 K: a = 10.796 Å, b = 13.752 Å, c = 8.308 Å and β = 92.27° (Acta Crystallographica E, 2005; COD 2207428). The relaxed volume is 7.6% smaller. In the measured cell, the relaxed fractional coordinates put every atom but H within 0.11 Å of its measured place, and every H within 0.28 Å. A measured place of H is often rough, above all where it was found with X-rays, which hardly see H and put it too near the atom that it is bonded to."], "notes_on_the_results": {"notes": ["DFT reaches this structure both by itself and after a learned potential has taken the relaxation's first steps. No distortion of lower symmetry was looked for, except any that an order of spins or orbitals brings, so the crystal may be unstable against one.", "Its volume ends 8% smaller than in the measured structure from which it began. The calculation leaves out thermal and zero-point expansion.", "The strongest bonds, judged by their lengths, form separate C₁₄H₁₁O₃N₂F groups, and the shortest contact between those is H–H at 2.14 Å. Between atoms other than H it is C–F at 2.72 Å.", "The NH₄F in the mixture lies 11 meV per atom below a measured form, which is in space group P6_3mc (COD 2107259).", "No moments survive from a start with parallel spins.", "The band gap is direct, at the zone-boundary point k = (0.5, 0.5, −0.5). Here k is in the reciprocal axes of the conventional cell.", "In our tests on crystals of molecules, so narrow a gap in r²SCAN+rVV10 was typically 25 to 40% narrower than HSE06's, which may itself be too narrow."]}, "run_times": {"relaxation_and_ground_state": ["The learned potential PET-MAD, first guess at the structure, which DFT may not use (62 atoms): 37 s on 4 vCPUs (AMD EPYC).", "r²SCAN+rVV10 single point, 2 runs (62 atoms, spin-polarised): 31 s (16 k-points) and 32 s (24 k-points) on 16 vCPUs (Intel Xeon).", "r²SCAN+rVV10 relaxation, 5 runs (62 atoms): from 30 s (12 k-points, 11 steps) to 66 s (24 k-points, 8 steps) on 16 vCPUs (Intel Xeon), summing to 3.9 min.", "r²SCAN+rVV10 single point with band energies, 2 runs (62 atoms, 24 k-points): 32 s (bands at 34 k-points) and 39 s (bands at 61 k-points) on 16 vCPUs (Intel Xeon).", "Together these used 1.7 vCPU-hours."]}}